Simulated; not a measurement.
{"formula": "BaEuInNbO6", "space_group": "F-43m", "property": "magnetic ground state among collinear orders", "method": {"name": "r²SCAN", "program": "dft", "known_error": "On compounds whose moments are Eu's in our tests, it told rightly whether a magnet has a net moment or is an antiferromagnet in 40 of 65, gave a net moment to 25 of the 51 antiferromagnets, and gave moments to all 6 that have no magnetic order. Its competing phases and elements may have used any of our builds. Put on one zero, their energies agreed within 0.13 meV per atom in nine of ten, but about one magnetic run in fifty ended in another state."}, "notes": ["The moments are spins alone, and a site's is that within a sphere whose radius is about 0.4 of its atom's shortest bond.", "r²SCAN can make the volume of a compound of divalent Eu 5% too small.", "r²SCAN puts europium's filled 4f states too high, so the real gap may be much wider than r²SCAN's."], "caution": "Some of these results are doubtful; see the notes after them.", "structure": {"cell": {"a": 8.237}, "sites": [["Ba", "4a", 0, 0, 0], ["Eu", "4b", 0.5, 0.5, 0.5], ["In", "4c", 0.25, 0.25, 0.25], ["Nb", "4d", 0.75, 0.75, 0.75], ["O", "24g", 0.5093, 0.25, 0.25]], "relaxed_in": "r²SCAN", "starting_structure": "a calculated one from the Alexandria database"}, "values": {"magnetic_order": "ferromagnetic", "kind_of_order_is_decided_in_this_method": true, "net_moment_μB_per_formula_unit": 7.0, "magnetisation_T": 0.58, "site_moments_μB": {"Eu": 6.87}, "list_of_orders": [{"order": "parallel spins", "energy_meV_per_magnetic_atom": 0}, {"order": "spins opposed in half of the Eu–Eu pairs at 5.82 Å", "energy_meV_per_magnetic_atom": 1.6}, {"order": "spins opposed in 2/3 of the Eu–Eu pairs at 5.82 Å", "energy_meV_per_magnetic_atom": 2.1}]}, "ground_state": {"method": "r²SCAN", "program": "dft", "energy_above_hull_meV_per_atom": 45}, "notes_on_the_results": {"notes": ["By their coarse meshes of k-points, the list's energies can be several meV off.", "The pairs that O bridges at over 140° are Eu–O–Eu at 5.82 Å (177°).", "This is the lowest state found from three collinear starts. The list's distances and energies, per Eu, are from rougher runs with fewer k-points, on the structure relaxed from parallel spins. With the full k-points, and relaxed only where that promised a gain, the best other state lies 1.5 meV per Eu higher."]}}